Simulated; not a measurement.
{"formula": "Sr3Ga2P4", "space_group": "C2/c", "property": "elastic stiffness", "method": {"name": "r²SCAN, from the stresses under strains of about 1% with the atoms relaxed, at 0 K", "program": "dft", "known_error": "In our tests of r²SCAN on semiconductors and insulators without moments, the bulk modulus was typically 6% from the measured one (167 crystals), and the shear modulus 4%, mostly too high (57)."}, "notes": ["The constants are the independent ones, in Voigt's notation, with x along a and y in the plane of a and b.", "The first three moduli are a polycrystal's, as Hill's means of Reuss's and Voigt's bounds, and they give the sound speeds and the Debye temperature. The hydrostatic bulk modulus is a single crystal's, in the limit of zero pressure. The minimum conductivity is Cahill's estimate of what vibrations alone would carry in the same solid fully disordered, at high temperature, and isn't the crystal's.", "An elastically stable crystal can still have unstable vibrations.", "The remaining notes are on the crystal's structure and ground state.", "The gap in r²SCAN is typically 20 to 30% too narrow, by our tests."], "caution": "The crystal's structure or ground state is in some doubt; see the notes after the results.", "values": {"bulk_modulus_GPa": 53.9, "shear_modulus_GPa": 31.7, "young_modulus_GPa": 79.5, "poisson_ratio": 0.25, "elastically_stable": true, "elastic_constants_GPa": {"C11": 97.7, "C12": 25.5, "C13": 36.0, "C22": 125, "C23": 29.3, "C33": 85.1, "C44": 29.6, "C55": 28.9, "C66": 35.5, "C15": -5.6, "C25": -0.6, "C35": 12.8, "C46": 2.7}, "density_g_per_cm3": 3.89, "hydrostatic_bulk_modulus_GPa": 53.4, "bulk_modulus_bounds_GPa": [53.4, 54.3], "shear_modulus_bounds_GPa": [30.1, 33.2], "universal_anisotropy_index": 0.53, "bulk_over_shear_modulus": 1.7, "young_moduli_along_x_y_z_GPa": [76.9, 112, 60.9], "linear_compressibilities_along_x_y_z_per_TPa": [5.91, 4.95, 7.88], "longitudinal_sound_speed_km_per_s": 4.97, "transverse_sound_speed_km_per_s": 2.85, "mean_sound_speed_km_per_s": 3.17, "debye_temperature_K": 323, "minimum_lattice_thermal_conductivity_W_per_m_K": 0.7}, "measured": ["Measured: density 3.931 g/cm³ (monoclinic, single crystal, 200 K, X-ray density)."], "structure": {"cell": {"a": 13.201, "b": 10.219, "c": 6.661, "beta": 90.41}, "sites": [["Sr", "4e", 0, 0.1003, 0.25], ["Sr", "8f", 0.1235, 0.3712, 0.5393], ["Ga", "8f", 0.2037, 0.1205, 0.9174], ["P", "8f", 0.1194, 0.3231, 0.0224], ["P", "8f", 0.1581, 0.0817, 0.5757]], "relaxed_in": "r²SCAN", "starting_structure": "a calculated one from the Materials Project"}, "ground_state": {"method": "r²SCAN", "program": "dft", "energy_above_hull_meV_per_atom": 0, "magnetic_order": "none"}, "notes_on_the_results": {"notes": ["The remaining notes are on the crystal's structure and ground state.", "Learned potentials relaxed some other structures of this formula and put them higher, and DFT didn't calculate them, so one may still be lower."]}, "run_times": {"this_property": ["r²SCAN relaxation in a fixed cell for the elastic constants, 9 runs (18 atoms, 48 k-points): from 11 s (3 steps) to 27 s (4 steps) on 16 vCPUs (AMD EPYC), summing to 2.7 min."]}}